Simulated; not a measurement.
{"formula": "ErCuPb", "space_group": "P6_3mc", "property": "Seebeck coefficient against doping and temperature", "of": {"carriers": "holes"}, "method": {"name": "Boltzmann equation at a constant relaxation time, on HSE06's bands without spin–orbit coupling, as our own script fitted them to its levels and r²SCAN's", "program": "Our DFT code and BoltzTraP2 26.3.1", "known_error": "In our tests on five undoped semimetals at 300 K, it had the wrong sign in two, and missed the measured coefficients by 8 to 79 μV/K, while it gave another, Fe₂VAl, a false gap of about 1 eV. In later tests with our DFT code on ScAs and WSi₂, whose bands overlap by over 1 eV, it had the right signs, and missed their small coefficients by up to 7 μV/K. Our only test on a doped crystal whose bands overlap by over 0.1 eV in r²SCAN was Cu₃SbSe₄, which is really a semiconductor, and there it missed measured coefficients by up to 370 μV/K. Those tests were with spin–orbit coupling."}, "notes": ["Each mass is that of one parabolic band with as many holes and the same conductivity or Seebeck coefficient. Those are of the holes alone, and count the undoped crystal's own among them. The Seebeck mass is null where no such band was found.", "The values without an axis are for grains of all orientations side by side.", "While one sign of carrier conducts, the coefficient depends on how the relaxation time changes with energy, and not on its length. The second set of values has scattering in proportion to the density of states, which in doped crystals missed measurements by more, nearly always falling short, and sometimes had the wrong sign. Among undoped semimetals it had the measured sign in CoSi, NbP, NbAs, TaAs and ScAs, but on r²SCAN's bands not in Fe₂VAl.", "Doping only moves the Fermi level in the static crystal's bands, which is crude at 10²¹ per cm³. Phonon drag and polarons are left out, and whether the crystal can be so doped or so heated isn't calculated.", "The remaining notes are on the crystal's structure and ground state.", "A real form can lie above another if it is made at high pressure or temperature. DFT can also misrank two forms, as r²SCAN puts rutile above anatase, and hcp Co above bcc.", "Er is calculated as trivalent, with its 4f electrons held in the core, so their moment and levels are left out. Its PAW file is pslibrary's, regenerated with an added f projector that was set by agreement with VASP.", "The ground state's values with spin–orbit coupling are our DFT code's without it, plus the changes that VASP finds in r²SCAN, since our DFT code can't add it with our PAW files that hold 4f electrons in the core."], "caution": "Some of these results are doubtful; see the notes after them.", "structure": {"cell": {"a": 4.544, "c": 7.307}, "sites": [["Er", "2a", 0, 0, 0], ["Cu", "2b", "1/3", "2/3", 0.1662], ["Pb", "2b", "1/3", "2/3", 0.7694]], "relaxed_in": "r²SCAN", "starting_structure": "a calculated one from the Materials Project"}, "values": {"net_doping_per_cm3": [1e+18, 1e+19, 1e+20, 1e+21], "seebeck_coefficient_microvolt_per_K": {"300 K": [-10, -10, -10, 1], "600 K": [-19, -19, -19, 1], "900 K": [-27, -27, -26, 2]}, "seebeck_coefficient_with_scattering_by_density_of_states_microvolt_per_K": {"300 K": [5, 5, 6, -20], "600 K": [13, 13, 13, -18], "900 K": [18, 18, 17, -15]}, "seebeck_coefficient_by_axis_microvolt_per_K": {"a": {"300 K": [-10, -10, -10, -1], "600 K": [-20, -20, -20, -4], "900 K": [-27, -27, -27, -5]}, "c": {"300 K": [-9, -9, -9, 11], "600 K": [-18, -18, -16, 22], "900 K": [-24, -24, -21, 32]}}, "conductivity_over_relaxation_time_1e18_per_ohm_m_s": {"300 K": [110, 110, 110, 85], "600 K": [110, 110, 110, 87], "900 K": [110, 110, 110, 91]}, "conductivity_over_relaxation_time_by_axis_1e18_per_ohm_m_s": {"a": {"300 K": [140, 140, 140, 100], "600 K": [140, 140, 140, 110], "900 K": [140, 140, 140, 110]}, "c": {"300 K": [52, 52, 51, 49], "600 K": [53, 53, 51, 51], "900 K": [54, 54, 53, 54]}}, "undoped_seebeck_coefficient_microvolt_per_K": {"300 K": -10, "600 K": -19, "900 K": -27}, "undoped_seebeck_coefficient_with_scattering_by_density_of_states_microvolt_per_K": {"300 K": 5, "600 K": 13, "900 K": 18}, "undoped_seebeck_coefficient_by_axis_microvolt_per_K": {"a": {"300 K": -10, "600 K": -20, "900 K": -27}, "c": {"300 K": -9, "600 K": -18, "900 K": -24}}, "undoped_conductivity_over_relaxation_time_1e18_per_ohm_m_s": {"300 K": 110, "600 K": 110, "900 K": 110}, "undoped_conductivity_over_relaxation_time_by_axis_1e18_per_ohm_m_s": {"a": {"300 K": 140, "600 K": 140, "900 K": 140}, "c": {"300 K": 52, "600 K": 53, "900 K": 54}}, "undoped_carriers_of_each_sign_per_cm3": {"300 K": 5e+20, "600 K": 5.2e+20, "900 K": 5.5e+20}, "fermi_level_below_the_valence_band_top_eV": {"300 K": [0.97, 0.97, 0.99, 1.26], "600 K": [0.97, 0.97, 0.99, 1.25], "900 K": [0.98, 0.99, 1.01, 1.25]}, "conductivity_mass_in_electron_masses": {"300 K": [0.22, 0.22, 0.22, 0.33], "600 K": [0.22, 0.22, 0.23, 0.34], "900 K": [0.23, 0.23, 0.24, 0.35]}, "seebeck_mass_in_electron_masses": {"300 K": [0.21, 0.21, 0.21, null], "600 K": [0.2, 0.2, 0.2, 0.17], "900 K": [0.2, 0.2, 0.2, 0.24]}, "highest_power_factor_over_relaxation_time_1e10_W_per_m_K2_s": {"300 K": 0.0072, "600 K": 0.013, "900 K": 0.052}, "doping_at_that_power_factor_per_cm3": {"300 K": 1e+21, "600 K": 1e+21, "900 K": 1e+21}, "seebeck_coefficient_at_that_power_factor_microvolt_per_K": {"300 K": 1, "600 K": 1, "900 K": 2}, "overlap_of_these_bands_eV": 1.22}, "ground_state": {"method": "r²SCAN", "program": "our DFT code", "energy_above_hull_meV_per_atom": 29, "magnetic_order_without_4f_moments": "none"}, "notes_on_the_results": {"notes": ["The bands are r²SCAN's, corrected by a fit to HSE06's own levels at 78 k-points. Near the edges the fit misses a point that is left out of it by about 10 meV, on average.", "The bands have an overlap of 1.22 eV, against an overlap of 1.03 eV in r²SCAN. A narrow gap or an overlap can change much with the method, and these results with it. The 4f electrons of Er are held in the core. That leaves out their moments, which would scatter the carriers, and their levels, which may lie in the gap and trap them.", "Within 0.3 eV of their top, the valence bands have maxima at a point near k = (0, 0, 0.12) (2 valleys, shared by 2 bands). Here k is in the reciprocal axes of the conventional cell. Valleys with a barrier of under 15 meV between them count as one.", "These bands leave out spin–orbit coupling, which our DFT code can't give with the PAW files that we made to hold 4f in the core. It would change the coefficient wherever it splits or moves a band's edge, and may well split the holes', which several bands share. In VASP's r²SCAN, the bands have an overlap of 1.02 eV with it, and an overlap of 1.03 eV without.", "BoltzTraP2 interpolated the bands from 669 k-points that symmetry leaves distinct, and misses further points in and around the overlap by about 3 meV.", "If the real crystal has a gap, even HSE06 may leave it too narrow or closed, since the structure was relaxed without one, which can move the bonds that set it.", "The undoped crystal's own electrons and holes change the coefficient by 10 μV/K or more up to 10²⁰ per cm³ at 300 K, up to 10²⁰ at 600 K and up to 10²¹ at 900 K, and the second set's often at heavier doping and lower temperature too. Those values, of which some even have their sign reversed, hang on the overlap, and on giving electrons and holes the same relaxation time.", "The undoped values hang on the overlap, and the coefficient above all on the assumption that electrons and holes have the same relaxation time. At 300, 600 and 900 K the two sets disagree even in its sign, so the bands alone don't settle it.", "The highest power factor is sought among the dopings of 10¹⁷ to 10²¹ per cm³ that give the coefficient the carriers' own sign, and leave the Fermi level within 0.5 eV of the overlap. At 300, 600 and 900 K it is still rising at one of those limits. At 300, 600 and 900 K its coefficient is under 100 μV/K in size, so the carriers' own conduction of heat would leave a poor thermoelectric.", "The remaining notes are on the crystal's structure and ground state.", "The crystal lies 29 meV per atom above another structure of this formula, one built by analogy with a form of ErAuPb, in space group F-43m."]}, "run_times": {"this_property": ["Our DFT code, r²SCAN single point with band energies, 6 runs (6 atoms, 486 k-points): from 23 s (bands at 10 k-points) to 50 s (bands at 246 k-points) on 4 vCPUs (Intel Xeon), summing to 3.3 min.", "Gaussian-process model of a hybrid's correction to the bands, 4 runs: 1 to 2 s each on 4 vCPUs (AMD EPYC), summing to 6 s.", "Our DFT code, HSE06 single point with band energies, 3 runs (6 atoms, 75 k-points, light settings): from 2.0 min to 3.5 min (both of those: bands at 20 k-points) on 16 vCPUs (Intel Xeon), summing to 7.7 min.", "BoltzTraP2, band interpolation and Boltzmann transport (6 atoms, 11 bands, 669 irreducible k-points): 30 s on 4 vCPUs (AMD EPYC).", "BoltzTraP2, band interpolation and search for valleys (6 atoms, 11 bands, 669 irreducible k-points): 24 s on 4 vCPUs (AMD EPYC).", "Together these used 2.3 vCPU-hours."]}}